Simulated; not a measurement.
{"material": "amorphous Ca₂Ga₂O₅ on Si", "family": "amorphous insulators on silicon, germanium and other cubic channels", "design": {"channel": "Si", "host": "Ga", "guest": "Ca", "share": 0.5, "nitrogen": 0}, "what": "one periodic stack of amorphous Ca₂Ga₂O₅ and Si(001), with two interfaces", "formula": "Ca28Ga28O86Si88", "method": "A stack is periodic, with two abrupt interfaces on Si(001), and has no native oxide, interlayer, hydrogen or fixed charge. The insulator has just enough extra anions to take the electrons of the faces' cut bonds. The insulator was melted and quenched between the faces by the learned potential PET-MAD, with every mass set to 25 u, under restraints that keep the channel whole, its back bonds free of anions, the anions apart and the film unpolarised. Then r²SCAN relaxed it for up to about eight steps at one k-point, with the channel's inner planes held, and lined up the two sides by the potentials at their atoms. The insulator's edges are medians over 6 cells of the glass alone, which PET-MAD quenched and r²SCAN relaxed. They are from PBE0 with 1/ε∞ of exact exchange, in one snapshot of PET-MAD's zero-point and 300 K vibrations. The channel's edges are HSE06's at r²SCAN's lattice, with the valence edge raised as spin–orbit coupling raises r²SCAN's. The code is our DFT code, but for the channel's lattice and spin–orbit shift and the glass's ε∞, which are VASP's.", "check_against_measurements": {"summary": "This method failed its check, against internal photoemission from one group on 12 channels and photoemission from seven groups on silicon. Between channels, a change in the insulator's conduction edge over the channel's valence edge was 0.68 eV off (root mean square), where 0.5 was allowed and predicting no change gives 0.70. A change of insulator was 0.69 eV off for electrons, against 0.64, and 0.87 for holes, against 0.92. Without silica, both were about twice as far off as predicting no change. Against internal photoemission, the conduction edges of insulators other than silica lay 0.5 eV too low on silicon, on average, and 0.5 eV too high on germanium. Barriers for holes were 0.7 eV too high on average, and Al₂O₃'s and HfO₂'s on silicon 0.9 to 2.3 eV too high. Nine of the alloy channels weren't compared, SiGe among them. The channel's gap, which the barrier for electrons subtracts, is unchecked, as are the density, the permittivity and the bonds.", "properties": {}}, "caveats": ["The potential feels no long-range field, and it sets where the ions near the interface end up, and so the interface's dipole. Melting eight pairs again in r²SCAN moved their mean barriers by up to 0.7 eV, and the standard errors leave that out.", "A stack has a gap if r²SCAN gives it over 0.3 eV at its one k-point. The others are averaged in, and the mean is unsound if they are the majority.", "By our own rule, a cell is partly crystallised if its cations' strongest Bragg peak is over half a perfect crystal's. Glassy ones have 0.15 to 0.4 of it, and some lie between.", "The hybrid's gaps of these glasses can miss those of real films by about 2 eV either way. Silica's is 9.9 eV against a measured 8.9 (Afanas'ev and Stesmans, 2000)."], "this_stack": {"electron_barrier_ev": 0.954, "hole_barrier_ev": 3.252, "r2scan_gap_at_one_k_point_ev": 0.866}, "mean_of_all_stacks": {"electron_barrier_ev": 0.701, "hole_barrier_ev": 3.503, "percent_with_a_gap": 100.0}, "partly_crystallised": false, "strongest_bragg_peak_of_the_cations": 0.223, "mean_atom_of_the_channel_faces": {"bonds_to_insulator_anions": 2.0, "bonds_to_insulator_cations": 0.0, "bonds_along_the_face": 0.0, "share_with_under_four_bonds": 0.0}, "largest_force_left_ev_angstrom": 0.095, "quench_ps": 14.4, "structure_from_learned_potential": {"lattice_angstrom": [[10.88, 0.0, 0.0], [0.0, 10.88, 0.0], [0.0, 0.0, 32.385]], "sites_fractional": [["Si", 0.0192, 0.0172, 0.4257], ["Si", 0.2365, 0.2202, 0.4228], ["Si", 0.9765, 0.4747, 0.4229], ["Si", 0.2733, 0.7586, 0.4204], ["Si", 0.479, 0.98, 0.4221], ["Si", 0.774, 0.2621, 0.4256], ["Si", 0.5255, 0.5251, 0.4199], ["Si", 0.7345, 0.7299, 0.4242], ["Si", 0.1256, 0.3697, 0.3813], ["Si", 0.3747, 0.1194, 0.3784], ["Si", 0.1234, 0.8716, 0.382], ["Si", 0.3797, 0.6234, 0.3766], ["Si", 0.6309, 0.3713, 0.3816], ["Si", 0.8804, 0.1249, 0.3807], ["Si", 0.6284, 0.8747, 0.381], ["Si", 0.8722, 0.6196, 0.3803], ["Si", 0.001, 0.2493, 0.3368], ["Si", 0.2464, 0.9959, 0.3368], ["Si", 0.9985, 0.748, 0.3384], ["Si", 0.2486, 0.4968, 0.3373], ["Si", 0.5009, 0.2506, 0.3381], ["Si", 0.7519, 0.0012, 0.3381], ["Si", 0.5039, 0.7531, 0.3361], ["Si", 0.7486, 0.498, 0.3367], ["Si", 0.125, 0.125, 0.294], ["Si", 0.375, 0.375, 0.294], ["Si", 0.125, 0.625, 0.294], ["Si", 0.375, 0.875, 0.294], ["Si", 0.625, 0.125, 0.294], ["Si", 0.875, 0.375, 0.294], ["Si", 0.625, 0.625, 0.294], ["Si", 0.875, 0.875, 0.294], ["Si", 0.0, 0.0, 0.252], ["Si", 0.25, 0.25, 0.252], ["Si", 0.0, 0.5, 0.252], ["Si", 0.25, 0.75, 0.252], ["Si", 0.5, 0.0, 0.252], ["Si", 0.75, 0.25, 0.252], ["Si", 0.5, 0.5, 0.252], ["Si", 0.75, 0.75, 0.252], ["Si", 0.125, 0.375, 0.21], ["Si", 0.375, 0.125, 0.21], ["Si", 0.125, 0.875, 0.21], ["Si", 0.375, 0.625, 0.21], ["Si", 0.625, 0.375, 0.21], ["Si", 0.875, 0.125, 0.21], ["Si", 0.625, 0.875, 0.21], ["Si", 0.875, 0.625, 0.21], ["Si", 0.0, 0.25, 0.168], ["Si", 0.25, 0.0, 0.168], ["Si", 0.0, 0.75, 0.168], ["Si", 0.25, 0.5, 0.168], ["Si", 0.5, 0.25, 0.168], ["Si", 0.75, 0.0, 0.168], ["Si", 0.5, 0.75, 0.168], ["Si", 0.75, 0.5, 0.168], ["Si", 0.125, 0.125, 0.126], ["Si", 0.375, 0.375, 0.126], ["Si", 0.125, 0.625, 0.126], ["Si", 0.375, 0.875, 0.126], ["Si", 0.625, 0.125, 0.126], ["Si", 0.875, 0.375, 0.126], ["Si", 0.625, 0.625, 0.126], ["Si", 0.875, 0.875, 0.126], ["Si", 0.9969, 0.0044, 0.0831], ["Si", 0.2484, 0.2511, 0.0832], ["Si", 0.999, 0.5015, 0.0845], ["Si", 0.2527, 0.7488, 0.0845], ["Si", 0.4976, 0.0028, 0.085], ["Si", 0.7501, 0.2511, 0.0851], ["Si", 0.4995, 0.5024, 0.083], ["Si", 0.7465, 0.7539, 0.0831], ["Si", 0.1223, 0.3771, 0.0416], ["Si", 0.3767, 0.1268, 0.042], ["Si", 0.1299, 0.8789, 0.0444], ["Si", 0.3795, 0.6308, 0.0398], ["Si", 0.6286, 0.3761, 0.0432], ["Si", 0.8729, 0.1346, 0.0407], ["Si", 0.6216, 0.8849, 0.0417], ["Si", 0.8738, 0.6276, 0.0427], ["Si", 0.9777, 0.2794, 0.9972], ["Si", 0.2672, 0.985, 0.001], ["Si", 0.0222, 0.7371, 0.0045], ["Si", 0.2325, 0.5199, 0.0012], ["Si", 0.5192, 0.2382, 0.0015], ["Si", 0.7263, 0.0298, 0.9999], ["Si", 0.4809, 0.7836, 0.9979], ["Si", 0.7671, 0.4845, 0.001], ["Ca", 0.7696, 0.7495, 0.9421], ["O", 0.3869, 0.9859, 0.6168], ["O", 0.6714, 0.3376, 0.7954], ["O", 0.2277, 0.5539, 0.7225], ["O", 0.4655, 0.4807, 0.4641], ["Ga", 0.2025, 0.4147, 0.8309], ["O", 0.7843, 0.1931, 0.6105], ["O", 0.8431, 0.9809, 0.5551], ["O", 0.1927, 0.5438, 0.8677], ["O", 0.5565, 0.8949, 0.5385], ["Ga", 0.8709, 0.8957, 0.8494], ["Ca", 0.8333, 0.354, 0.6559], ["Ca", 0.3537, 0.4056, 0.6838], ["O", 0.2125, 0.7408, 0.6413], ["O", 0.4423, 0.3837, 0.5394], ["O", 0.5426, 0.1379, 0.5596], ["O", 0.2364, 0.186, 0.6661], ["O", 0.3925, 0.0997, 0.8979], ["Ca", 0.2534, 0.244, 0.937], ["O", 0.9919, 0.2158, 0.5388], ["Ga", 0.7938, 0.442, 0.8948], ["O", 0.9269, 0.9648, 0.7344], ["O", 0.7663, 0.8056, 0.8794], ["O", 0.7744, 0.9039, 0.8038], ["O", 0.476, 0.9187, 0.8292], ["O", 0.6223, 0.6317, 0.4354], ["O", 0.7313, 0.2159, 0.7012], ["Ca", 0.5016, 0.5333, 0.9329], ["O", 0.1331, 0.1162, 0.4383], ["O", 0.7174, 0.1967, 0.4657], ["Ca", 0.3935, 0.8058, 0.5021], ["Ga", 0.6106, 0.7623, 0.5657], ["O", 0.2685, 0.2045, 0.5773], ["Ga", 0.775, 0.6085, 0.754], ["Ga", 0.5638, 0.0558, 0.8148], ["O", 0.6679, 0.1198, 0.8542], ["Ga", 0.3864, 0.2882, 0.7726], ["O", 0.4616, 0.3012, 0.9605], ["O", 0.1746, 0.4344, 0.5405], ["Ga", 0.7787, 0.5347, 0.5667], ["O", 0.7039, 0.545, 0.961], ["Ca", 0.5633, 0.4893, 0.8252], ["O", 0.2543, 0.7048, 0.8022], ["O", 0.2693, 0.4787, 0.955], ["O", 0.461, 0.6486, 0.8701], ["Ga", 0.1515, 0.6918, 0.6906], ["Ca", 0.115, 0.5804, 0.6072], ["Ga", 0.316, 0.1298, 0.8483], ["Ca", 0.1726, 0.8982, 0.6011], ["O", 0.8783, 0.156, 0.7948], ["O", 0.475, 0.6728, 0.7674], ["O", 0.2186, 0.269, 0.8628], ["Ca", 0.9959, 0.0081, 0.9452], ["O", 0.6916, 0.4664, 0.5252], ["Ca", 0.4158, 0.888, 0.9023], ["O", 0.1236, 0.6265, 0.9933], ["O", 0.4941, 0.6505, 0.5442], ["Ca", 0.2414, 0.4803, 0.476], ["O", 0.567, 0.7582, 0.6211], ["O", 0.0381, 0.5344, 0.4631], ["Ga", 0.5348, 0.5077, 0.5171], ["O", 0.3522, 0.4457, 0.8007], ["Ca", 0.0926, 0.6175, 0.9219], ["O", 0.7903, 0.7799, 0.4668], ["Ga", 0.3246, 0.5909, 0.7666], ["Ga", 0.0844, 0.2298, 0.6418], ["O", 0.2505, 0.6951, 0.4652], ["Ca", 0.5754, 0.2064, 0.9082], ["Ga", 0.9071, 0.1222, 0.5767], ["O", 0.7908, 0.9649, 0.9614], ["O", 0.4826, 0.5644, 0.6844], ["O", 0.7311, 0.513, 0.6203], ["O", 0.9056, 0.5612, 0.8975], ["Ca", 0.3458, 0.8667, 0.7706], ["O", 0.4668, 0.8587, 0.7019], ["Ga", 0.0209, 0.3737, 0.5552], ["Ca", 0.1123, 0.1237, 0.7261], ["O", 0.0269, 0.3631, 0.6132], ["O", 0.2019, 0.0418, 0.9614], ["O", 0.6223, 0.1346, 0.9827], ["Ga", 0.5077, 0.8934, 0.6475], ["Ga", 0.6821, 0.3314, 0.7387], ["O", 0.5187, 0.0315, 0.4665], ["Ca", 0.0262, 0.2116, 0.8381], ["O", 0.4415, 0.1842, 0.8143], ["O", 0.8744, 0.8478, 0.6371], ["Ga", 0.5319, 0.6977, 0.7125], ["O", 0.0362, 0.2238, 0.9559], ["Ca", 0.5231, 0.2309, 0.4939], ["O", 0.0054, 0.2646, 0.6921], ["Ca", 0.9527, 0.5927, 0.8268], ["Ga", 0.3485, 0.1576, 0.6246], ["Ga", 0.3006, 0.6698, 0.855], ["O", 0.2894, 0.264, 0.4676], ["O", 0.8715, 0.3834, 0.9853], ["O", 0.0106, 0.8166, 0.8188], ["O", 0.0548, 0.415, 0.8048], ["Ga", 0.3051, 0.3719, 0.5709], ["O", 0.8589, 0.3055, 0.869], ["Ga", 0.7626, 0.2367, 0.8275], ["Ca", 0.9594, 0.6884, 0.5038], ["O", 0.7903, 0.4606, 0.7244], ["Ca", 0.55, 0.1239, 0.7025], ["O", 0.5006, 0.3166, 0.7323], ["O", 0.6997, 0.7159, 0.7187], ["O", 0.1486, 0.8213, 0.7306], ["O", 0.215, 0.0172, 0.8214], ["Ca", 0.8414, 0.0294, 0.665], ["O", 0.3775, 0.8675, 0.4332], ["O", 0.6285, 0.4146, 0.8895], ["O", 0.0393, 0.7756, 0.5647], ["O", 0.5348, 0.7447, 0.9532], ["O", 0.3725, 0.8847, 0.9843], ["O", 0.9648, 0.9781, 0.4693], ["Ca", 0.1714, 0.1257, 0.5132], ["O", 0.0213, 0.0817, 0.6197], ["O", 0.6322, 0.0632, 0.763], ["O", 0.2347, 0.2413, 0.7596], ["Ga", 0.4411, 0.0044, 0.5588], ["O", 0.2925, 0.9599, 0.537], ["O", 0.7361, 0.5977, 0.809], ["O", 0.9403, 0.6587, 0.7575], ["Ca", 0.6271, 0.7702, 0.8266], ["Ca", 0.7566, 0.9868, 0.4892], ["O", 0.4929, 0.2324, 0.6411], ["O", 0.8764, 0.3689, 0.437], ["O", 0.6287, 0.0156, 0.647], ["Ca", 0.0277, 0.4554, 0.7307], ["Ga", 0.8003, 0.029, 0.7672], ["O", 0.9831, 0.7839, 0.9588], ["Ga", 0.8902, 0.8367, 0.5819], ["O", 0.9956, 0.9924, 0.8747], ["O", 0.223, 0.8018, 0.8849], ["Ca", 0.8172, 0.6695, 0.6615], ["Ga", 0.9986, 0.819, 0.7578], ["O", 0.9416, 0.5223, 0.5537], ["O", 0.0177, 0.5937, 0.6738], ["Ga", 0.1283, 0.9012, 0.8502], ["Ca", 0.5058, 0.5548, 0.6175], ["O", 0.3115, 0.4614, 0.6185], ["Ga", 0.6195, 0.1525, 0.6099], ["O", 0.7732, 0.7159, 0.5608]]}, "structure_after_r2scan": {"lattice_angstrom": [[10.88, 0.0, 0.0], [0.0, 10.88, 0.0], [0.0, 0.0, 32.385]], "sites_fractional": [["Si", 0.0162, 0.0187, 0.4235], ["Si", 0.2331, 0.2228, 0.4204], ["Si", 0.9729, 0.4783, 0.4207], ["Si", 0.2719, 0.7619, 0.4176], ["Si", 0.4769, 0.9822, 0.4194], ["Si", 0.7709, 0.2663, 0.4233], ["Si", 0.523, 0.5274, 0.418], ["Si", 0.7308, 0.7327, 0.4213], ["Si", 0.1233, 0.3725, 0.3802], ["Si", 0.3722, 0.1216, 0.3769], ["Si", 0.1208, 0.8731, 0.3809], ["Si", 0.3775, 0.6244, 0.3751], ["Si", 0.6279, 0.3737, 0.3804], ["Si", 0.8772, 0.1264, 0.3798], ["Si", 0.6263, 0.8772, 0.3792], ["Si", 0.8697, 0.6219, 0.3787], ["Si", 0.0001, 0.249, 0.3363], ["Si", 0.2454, 0.9958, 0.336], ["Si", 0.998, 0.7481, 0.3374], ["Si", 0.2478, 0.4967, 0.3364], ["Si", 0.5004, 0.251, 0.3371], ["Si", 0.7518, 0.0017, 0.337], ["Si", 0.5035, 0.7532, 0.3352], ["Si", 0.7477, 0.4983, 0.3358], ["Si", 0.125, 0.125, 0.294], ["Si", 0.375, 0.375, 0.294], ["Si", 0.125, 0.625, 0.294], ["Si", 0.375, 0.875, 0.294], ["Si", 0.625, 0.125, 0.294], ["Si", 0.875, 0.375, 0.294], ["Si", 0.625, 0.625, 0.294], ["Si", 0.875, 0.875, 0.294], ["Si", 0.0, 0.0, 0.252], ["Si", 0.25, 0.25, 0.252], ["Si", 0.0, 0.5, 0.252], ["Si", 0.25, 0.75, 0.252], ["Si", 0.5, 0.0, 0.252], ["Si", 0.75, 0.25, 0.252], ["Si", 0.5, 0.5, 0.252], ["Si", 0.75, 0.75, 0.252], ["Si", 0.125, 0.375, 0.21], ["Si", 0.375, 0.125, 0.21], ["Si", 0.125, 0.875, 0.21], ["Si", 0.375, 0.625, 0.21], ["Si", 0.625, 0.375, 0.21], ["Si", 0.875, 0.125, 0.21], ["Si", 0.625, 0.875, 0.21], ["Si", 0.875, 0.625, 0.21], ["Si", 0.0, 0.25, 0.168], ["Si", 0.25, 0.0, 0.168], ["Si", 0.0, 0.75, 0.168], ["Si", 0.25, 0.5, 0.168], ["Si", 0.5, 0.25, 0.168], ["Si", 0.75, 0.0, 0.168], ["Si", 0.5, 0.75, 0.168], ["Si", 0.75, 0.5, 0.168], ["Si", 0.125, 0.125, 0.126], ["Si", 0.375, 0.375, 0.126], ["Si", 0.125, 0.625, 0.126], ["Si", 0.375, 0.875, 0.126], ["Si", 0.625, 0.125, 0.126], ["Si", 0.875, 0.375, 0.126], ["Si", 0.625, 0.625, 0.126], ["Si", 0.875, 0.875, 0.126], ["Si", 0.9981, 0.0026, 0.0827], ["Si", 0.2503, 0.249, 0.0832], ["Si", 0.9991, 0.5, 0.0838], ["Si", 0.2527, 0.7479, 0.084], ["Si", 0.4991, 0.0006, 0.0849], ["Si", 0.7515, 0.2497, 0.0847], ["Si", 0.5015, 0.5, 0.0826], ["Si", 0.7481, 0.7519, 0.0828], ["Si", 0.1251, 0.3739, 0.0415], ["Si", 0.3764, 0.1227, 0.0415], ["Si", 0.1286, 0.8768, 0.0425], ["Si", 0.3795, 0.627, 0.0397], ["Si", 0.6291, 0.372, 0.0417], ["Si", 0.8733, 0.1306, 0.0401], ["Si", 0.6242, 0.8829, 0.0416], ["Si", 0.8712, 0.6239, 0.0408], ["Si", 0.984, 0.2711, 0.9975], ["Si", 0.2725, 0.978, 0.9994], ["Si", 0.0217, 0.7322, 0.0029], ["Si", 0.2324, 0.5169, 0.0002], ["Si", 0.5192, 0.2317, 0.0007], ["Si", 0.7269, 0.0269, 0.9984], ["Si", 0.4867, 0.7755, 0.999], ["Si", 0.7721, 0.4722, 0.9983], ["Ca", 0.7658, 0.7476, 0.9405], ["O", 0.3828, 0.9926, 0.6115], ["O", 0.6527, 0.3602, 0.7918], ["O", 0.208, 0.5785, 0.7196], ["O", 0.4628, 0.4813, 0.4622], ["Ga", 0.1764, 0.4402, 0.8305], ["O", 0.7754, 0.2072, 0.6056], ["O", 0.826, 0.9926, 0.5504], ["O", 0.1758, 0.5708, 0.8669], ["O", 0.5495, 0.8993, 0.534], ["Ga", 0.8519, 0.9112, 0.8488], ["Ca", 0.825, 0.3676, 0.6525], ["Ca", 0.3281, 0.4241, 0.6811], ["O", 0.195, 0.7532, 0.6379], ["O", 0.4446, 0.3912, 0.5395], ["O", 0.5391, 0.1435, 0.5547], ["O", 0.2211, 0.1752, 0.66], ["O", 0.3742, 0.129, 0.8907], ["Ca", 0.2524, 0.2474, 0.9372], ["O", 0.9795, 0.2303, 0.5331], ["Ga", 0.761, 0.4549, 0.8991], ["O", 0.9071, 0.9832, 0.7345], ["O", 0.7578, 0.8082, 0.8778], ["O", 0.7485, 0.9288, 0.8055], ["O", 0.4498, 0.9379, 0.8198], ["O", 0.6185, 0.6354, 0.4328], ["O", 0.7113, 0.2434, 0.696], ["Ca", 0.476, 0.5435, 0.9291], ["O", 0.1293, 0.119, 0.4353], ["O", 0.7114, 0.203, 0.4633], ["Ca", 0.3844, 0.8077, 0.5002], ["Ga", 0.6042, 0.771, 0.5633], ["O", 0.2628, 0.2122, 0.5722], ["Ga", 0.7566, 0.6288, 0.7504], ["Ga", 0.5354, 0.0757, 0.8069], ["O", 0.629, 0.1436, 0.8475], ["Ga", 0.3581, 0.3177, 0.7651], ["O", 0.4557, 0.2941, 0.9605], ["O", 0.1707, 0.4399, 0.5359], ["Ga", 0.7765, 0.5486, 0.5631], ["O", 0.7105, 0.5153, 0.9544], ["Ca", 0.5408, 0.5107, 0.8217], ["O", 0.235, 0.7259, 0.7992], ["O", 0.2641, 0.4732, 0.9533], ["O", 0.4405, 0.6685, 0.8674], ["Ga", 0.1305, 0.7105, 0.6872], ["Ca", 0.1041, 0.5898, 0.6052], ["Ga", 0.2903, 0.1562, 0.8426], ["Ca", 0.1642, 0.9106, 0.5972], ["O", 0.8587, 0.176, 0.7969], ["O", 0.4529, 0.6862, 0.7626], ["O", 0.1945, 0.2924, 0.8602], ["Ca", 0.9988, 0.9964, 0.9456], ["O", 0.6926, 0.4849, 0.5201], ["Ca", 0.3711, 0.9295, 0.908], ["O", 0.1238, 0.623, 0.9913], ["O", 0.4884, 0.6568, 0.5423], ["Ca", 0.2341, 0.4849, 0.472], ["O", 0.5624, 0.7684, 0.6187], ["O", 0.0325, 0.5422, 0.4606], ["Ga", 0.5322, 0.5146, 0.515], ["O", 0.3272, 0.4635, 0.7987], ["Ca", 0.0652, 0.5877, 0.9232], ["O", 0.7862, 0.7859, 0.4636], ["Ga", 0.3016, 0.6082, 0.7648], ["Ga", 0.0718, 0.224, 0.6356], ["O", 0.2454, 0.6986, 0.4623], ["Ca", 0.5676, 0.2242, 0.9054], ["Ga", 0.8925, 0.1348, 0.57], ["O", 0.7926, 0.9612, 0.9599], ["O", 0.4658, 0.5758, 0.6798], ["O", 0.7232, 0.524, 0.616], ["O", 0.8823, 0.5674, 0.8939], ["Ca", 0.3353, 0.8763, 0.763], ["O", 0.4511, 0.8702, 0.6972], ["Ga", 0.0165, 0.384, 0.5521], ["Ca", 0.1025, 0.139, 0.7242], ["O", 0.0249, 0.3679, 0.6101], ["O", 0.2203, 0.0258, 0.9552], ["O", 0.6219, 0.1299, 0.9804], ["Ga", 0.5029, 0.9058, 0.6442], ["Ga", 0.6633, 0.3545, 0.7349], ["O", 0.5186, 0.0369, 0.4631], ["Ca", 0.9945, 0.221, 0.8465], ["O", 0.3994, 0.1912, 0.8005], ["O", 0.8647, 0.8668, 0.6344], ["Ga", 0.5138, 0.7084, 0.7082], ["O", 0.0438, 0.2116, 0.9565], ["Ca", 0.5148, 0.2382, 0.4902], ["O", 0.976, 0.234, 0.6831], ["Ca", 0.9185, 0.6173, 0.8263], ["Ga", 0.3391, 0.1624, 0.6199], ["Ga", 0.2813, 0.6988, 0.8528], ["O", 0.2864, 0.2674, 0.4651], ["O", 0.884, 0.3789, 0.9831], ["O", 0.9896, 0.839, 0.8157], ["O", 0.0294, 0.4415, 0.8046], ["Ga", 0.2997, 0.3798, 0.5676], ["O", 0.8185, 0.3106, 0.8738], ["Ga", 0.7359, 0.2587, 0.826], ["Ca", 0.9576, 0.7055, 0.4997], ["O", 0.7774, 0.4793, 0.7221], ["Ca", 0.537, 0.146, 0.6978], ["O", 0.4835, 0.3399, 0.728], ["O", 0.6814, 0.7295, 0.7132], ["O", 0.1281, 0.8424, 0.7264], ["O", 0.174, 0.0569, 0.8165], ["Ca", 0.8375, 0.0524, 0.6631], ["O", 0.3766, 0.8692, 0.4308], ["O", 0.5959, 0.4325, 0.8849], ["O", 0.0292, 0.7939, 0.5606], ["O", 0.5468, 0.7267, 0.9565], ["O", 0.3795, 0.8771, 0.983], ["O", 0.9617, 0.979, 0.4672], ["Ca", 0.1608, 0.1309, 0.5106], ["O", 0.0147, 0.0838, 0.6081], ["O", 0.6193, 0.0848, 0.7577], ["O", 0.2141, 0.3039, 0.7384], ["Ga", 0.4363, 0.0113, 0.554], ["O", 0.2873, 0.9679, 0.5322], ["O", 0.7094, 0.6238, 0.8045], ["O", 0.9222, 0.6776, 0.7551], ["Ca", 0.6024, 0.792, 0.8287], ["Ca", 0.7437, 0.9923, 0.4854], ["O", 0.4807, 0.2433, 0.6351], ["O", 0.8747, 0.3713, 0.4346], ["O", 0.6203, 0.0309, 0.6442], ["Ca", 0.0156, 0.4783, 0.7318], ["Ga", 0.784, 0.0485, 0.7678], ["O", 0.98, 0.7745, 0.9567], ["Ga", 0.8818, 0.8549, 0.5791], ["O", 0.9757, 0.0076, 0.8747], ["O", 0.2107, 0.839, 0.8785], ["Ca", 0.7996, 0.6873, 0.6566], ["Ga", 0.981, 0.8373, 0.7552], ["O", 0.9407, 0.5351, 0.5519], ["O", 0.0001, 0.6061, 0.6708], ["Ga", 0.1071, 0.9275, 0.8449], ["Ca", 0.4982, 0.5591, 0.6141], ["O", 0.2988, 0.4725, 0.6144], ["Ga", 0.6109, 0.164, 0.6057], ["O", 0.7679, 0.7288, 0.559]]}, "definitions": "The barrier for holes is the channel's valence edge less the insulator's, and that for electrons is the insulator's conduction edge less the channel's. By our own rule, the glass's valence edge passes over one filled level for every 20 anions, which in oxides usually puts it 0.2 to 0.7 eV under the highest, and with nitrogen can put it further. Its conduction edge passes over up to as many empty levels that are spread over fewer than ten atoms.", "run_times": ["r²SCAN and HSE06 on the channel's crystal in our DFT code (8 atoms): 26 s on 16 vCPUs (Intel Xeon).", "melt, quench and vibrations of the glass with PET-MAD, 6 runs (117 atoms): 2,626 to 3,286 s each on 4 vCPUs (AMD EPYC).", "r²SCAN relaxation of the glass in our DFT code, 6 runs (117 atoms): 103 to 549 s each on 16 vCPUs (AMD EPYC, Intel Xeon).", "levels of the glass in our DFT code, once with HSE06 and twice with dielectric-dependent PBE0, 6 runs (117 atoms): 407 to 944 s each on 16 vCPUs (AMD EPYC, Intel Xeon).", "melt and quench of the insulator on the channel with PET-MAD, 10 runs (230 atoms): 613 to 1,290 s each on 16 vCPUs (AMD EPYC, Intel Xeon).", "r²SCAN relaxation of the stack in our DFT code, 10 runs (230 atoms): 134 to 285 s each on 16 vCPUs (AMD EPYC, Intel Xeon)."]}